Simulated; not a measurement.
{"formula": "CrRh4Al3", "space_group": "Pmmm", "property": "magnetic moments under pressure", "method": {"name": "r²SCAN, from cells of slightly less and more volume with the shape and atoms relaxed, at 0 K", "program": "dft", "known_error": "In our tests of r²SCAN on three strongly magnetic metals, the net moment's fall with pressure was within 12% of the measured one in two of them, but three times too small in YFe₂, and in 29 crystals whose d ln m/d ln V was 1 or more, another meta-GGA found no magnetic order in half, and typically differed by a factor of two in the rest."}, "notes": ["The remaining notes are on the crystal's structure and ground state.", "r²SCAN puts the magnetic metals Cr, Fe and Co too low in energy beside many of their compounds, so one that has been made can seem unstable, most of all where that element is among its competing phases.", "r²SCAN can give a metal moments that are too large, or that the real one lacks, and can choose the wrong order."], "structure": {"cell": {"a": 2.987, "b": 4.234, "c": 8.468}, "sites": [["Cr", "1a", 0, 0, 0], ["Rh", "1f", 0.5, 0.5, 0], ["Rh", "1h", 0.5, 0.5, 0.5], ["Rh", "2s", 0.5, 0, 0.2555], ["Al", "1c", 0, 0, 0.5], ["Al", "2r", 0, 0.5, 0.2478]], "relaxed_in": "r²SCAN", "starting_structure": "a calculated one from the Alexandria database"}, "values": {"log_moment_slope_with_log_volume": 0.66, "hydrostatic_bulk_modulus_GPa": 207}, "ground_state": {"method": "r²SCAN", "program": "dft", "energy_above_hull_meV_per_atom": 4, "magnetic_order": "antiferromagnetic"}, "notes_on_the_results": {"notes": ["With 2% less and more volume (steps of 0.02 in ln V), and the shape and atoms relaxed, in the same magnetic order, the pressure changes by +4.34 and −3.95 GPa, which is a bulk modulus of 207 GPa. Each 1% of volume changes a by 0.34%, b by 0.33% and c by 0.33%.", "The integral of the spin density's size, which is 0.46 μB per atom, changes by −1.32% when squeezed and by +1.32% when stretched, so d ln m/d ln V is 0.66."]}, "run_times": {"this_property": ["r²SCAN relaxation in a fixed cell, 8 runs (16 atoms, 420 k-points, spin-polarised): from 23 s to 64 s (both of those: 2 steps) on 16 vCPUs, summing to 4.6 min."]}}